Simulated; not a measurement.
{"material": "amorphous SiO₂/largely crystalline HfO₂ with an oxide layer of 75% Hg and 25% Ta", "family": "dipole layers between amorphous silica and largely crystalline hafnia", "design": {"dopant": "Hg", "codopant": "Ta", "share": 25}, "added_cations_1e14_per_cm2": {"Hg": 5.44, "Ta": 1.81}, "method": "Learned potentials made this structure. NEP89 quenched the two films, and PET-MAD relaxed them, and then, with every mass set to 25 u, melted the middle of the stack at 5000 K, held it at 3200 K for 4.5 ps, cooled it to 1400 K in 9 ps and then to 100 K, and relaxed it. r²SCAN at 500 eV (PAW, Γ point, dipole correction) then relaxed it for up to 12 steps, towards 0.12 eV/Å. Atoms tagged 0 stayed where the potentials put them, and those tagged 2 moved as one body. The undoped stacks' and crystalline oxides' values were calculated beforehand in the DFT code, with the same PAW files. A threshold shift is the vacuum step of a blank, which is the same stack with a layer of HfO₂, less this stack's.", "check_against_measurements": "This method missed its check: for six elements, differences between mean shifts were 0.32 V off, where 0.25 was allowed and predicting no change gives 0.44. That supports a large change's direction, and not its size. The other quantities are unchecked. No measured shift was compared for Hg.", "limits": "There is no silicon channel, gate metal or fixed charge, and the layer was put at the interface by hand. The potentials have no explicit long-range electrostatics. PET-MAD's energies favour large dipoles more than r²SCAN's do, so it probably exaggerates differences between layers. The slab's free faces can set its gap. The melt's height is fixed by an assumed volume for each oxide, which the added thickness mostly repeats.", "note": "This is one small glass. Its step scatters from glass to glass by 0.6 to 1.2 V, depending on the layer, so only the mean of many is a prediction. A state's shares are as the DFT code divides it among the atoms, and another division would give other shares.", "zero_of_the_shifts": "The blank only adds HfO₂ to HfO₂, which should shift nothing, yet its vacuum step lies 0.26 ± 0.05 V from that of the stack with no layer, for an unknown cause. So the zero of these shifts is unsure by about that much, and those from the blank were mostly more negative than the measured ones.", "left_out_of_the_mean_because": "the gap was under 0.2 eV", "r2SCAN": {"vacuum_step_hafnia_less_silica_eV": -1.133, "slab_gap_eV": 0.032, "highest_filled_state_shares": {"O": 0.92, "Si": 0.0, "Hf": 0.04, "Hg": 0.04, "Ta": 0.0}, "lowest_empty_state_shares": {"O": 0.85, "Si": 0.0, "Hf": 0.04, "Hg": 0.11, "Ta": 0.0}, "threshold_shift_V": -0.689, "largest_force_left_eV_per_angstrom": 0.091, "dopants": {"Hg": {"effective_coordination_number": 1.97, "oxygen_bond_angstrom": 2.091, "share_of_its_oxygens_on_Si": 0.36, "share_of_its_oxygens_on_Hf": 0.55}, "Ta": {"effective_coordination_number": 5.22, "oxygen_bond_angstrom": 1.968, "share_of_its_oxygens_on_Si": 0.08, "share_of_its_oxygens_on_Hf": 0.83}}, "Si_O_Si_bridges": 43, "oxygens_on_one_Si": 10, "O_O_bonds": 0}, "structure_from_the_learned_potentials": {"cell_angstrom": [10.5, 10.5, 29.0], "elements": "O O Si O O O O O O Si Si Si Si O O Si O Si O O O Si Si O O Si O O Si O O O O Si O Si Si O O Si O O O O O O O O Si O O O Si O O O O Si Si Si Si O Si Si O O O O O Si O O Hf O O Hf O Hf Hf O O O Hf Hf O O Hf O Hf O Hf O O O Hf O Hf O O O O O Hf O O O O O O O O O O O O O O O O Hf O O Hf Hf O O O Hf O O Hf Hf O O O Hf O O Hf Hf O Hf Hf Hf Hg O O O O Hg O Ta Hg O O Ta O O Hg O O Hg Hg", "tags": "1100100101001000111011101110101010011110011010010110010101100001001110102121212121212111222222121111122122221112111121111112112222112222122121221111111111111111111", "positions_angstrom": [[0.666, 3.818, 12.602], [4.322, 8.62, 9.72], [0.344, 5.976, 6.082], [9.718, 9.804, 5.27], [4.237, 4.535, 10.19], [4.152, 6.838, 7.768], [7.251, 0.693, 5.154], [9.176, 4.107, 10.849], [0.529, 8.757, 7.389], [6.95, 9.992, 11.238], [0.458, 9.596, 8.761], [3.5, 6.407, 6.341], [5.111, 5.207, 11.398], [6.832, 5.11, 6.632], [0.654, 3.058, 7.813], [5.507, 4.121, 6.5], [6.955, 10.265, 9.649], [9.398, 8.224, 10.985], [7.846, 5.545, 8.998], [6.113, 8.684, 7.774], [0.614, 2.402, 10.38], [4.314, 3.137, 9.318], [8.153, 5.322, 10.566], [4.323, 5.068, 5.884], [0.294, 8.28, 11.811], [1.604, 9.199, 11.47], [4.566, 4.626, 12.777], [5.189, 3.599, 8.008], [1.242, 2.086, 8.932], [5.562, 2.706, 5.628], [6.733, 4.988, 11.263], [8.28, 10.356, 7.358], [7.115, 0.851, 12.076], [6.818, 10.139, 8.041], [4.544, 0.043, 5.238], [1.068, 4.054, 14.149], [6.988, 3.374, 15.213], [5.571, 9.338, 11.807], [9.653, 8.96, 9.544], [5.759, 1.071, 5.791], [3.595, 9.379, 7.388], [4.941, 6.806, 11.447], [5.088, 2.046, 10.219], [9.48, 6.137, 7.011], [7.335, 2.752, 13.751], [8.721, 3.647, 7.362], [3.735, 7.748, 5.379], [1.654, 9.345, 9.844], [0.486, 8.895, 5.754], [9.432, 1.925, 12.359], [8.882, 6.697, 11.014], [1.92, 6.02, 6.559], [4.563, 8.34, 8.192], [8.522, 0.424, 14.374], [1.916, 9.595, 5.31], [2.838, 2.446, 8.96], [0.292, 7.362, 5.185], [4.442, 8.301, 11.28], [8.14, 1.445, 13.208], [8.717, 0.44, 5.886], [3.476, 9.358, 5.76], [0.119, 4.393, 5.603], [10.071, 3.192, 6.597], [10.21, 3.067, 11.541], [9.642, 1.796, 5.884], [0.574, 0.648, 8.385], [2.999, 8.526, 11.962], [1.443, 0.144, 12.166], [5.106, 9.818, 15.379], [8.234, 5.179, 7.499], [8.196, 9.055, 11.686], [5.866, 0.78, 7.388], [6.668, 5.926, 22.319], [2.222, 8.379, 16.846], [4.919, 7.039, 22.028], [9.727, 3.536, 16.986], [6.666, 4.553, 23.791], [5.122, 6.801, 19.569], [1.42, 3.262, 23.419], [6.712, 5.704, 20.218], [3.17, 4.553, 23.79], [5.108, 6.538, 17.681], [8.419, 8.512, 23.415], [1.726, 6.493, 16.291], [1.421, 9.767, 21.832], [6.169, 8.53, 19.829], [1.756, 8.684, 18.716], [10.044, 5.764, 20.192], [3.168, 5.926, 22.316], [3.168, 9.803, 23.791], [10.169, 0.679, 22.315], [10.169, 4.555, 23.792], [3.169, 2.112, 23.846], [6.669, 7.362, 23.844], [4.782, 10.08, 19.71], [1.42, 4.517, 21.835], [4.037, 4.995, 14.725], [7.997, 7.726, 18.358], [2.601, 3.504, 14.452], [10.483, 3.323, 19.843], [4.138, 2.57, 17.038], [8.417, 4.517, 21.836], [8.419, 3.262, 23.419], [10.221, 8.585, 19.321], [10.169, 2.114, 23.843], [3.168, 7.362, 23.842], [4.919, 1.79, 22.028], [10.169, 7.365, 23.843], [10.242, 7.034, 16.454], [8.687, 5.052, 18.057], [8.146, 10.416, 17.996], [8.417, 9.767, 21.831], [6.568, 3.096, 19.52], [10.2, 0.69, 20.229], [2.49, 3.193, 19.103], [2.701, 1.016, 15.803], [8.418, 7.041, 22.027], [3.301, 5.732, 20.199], [1.414, 6.658, 18.549], [6.972, 1.443, 18.266], [0.349, 3.077, 15.258], [6.664, 0.494, 20.146], [8.372, 4.119, 19.768], [6.668, 0.676, 22.318], [0.647, 2.093, 17.621], [4.788, 1.827, 14.204], [10.168, 9.805, 23.785], [1.42, 8.512, 23.415], [4.918, 9.764, 21.834], [1.42, 1.794, 22.028], [8.222, 9.276, 19.554], [1.407, 4.902, 19.627], [4.92, 4.515, 21.833], [6.67, 2.112, 23.844], [6.669, 9.803, 23.79], [4.919, 8.51, 23.417], [5.886, 4.537, 15.255], [8.418, 1.793, 22.027], [3.168, 0.676, 22.319], [2.247, 3.034, 16.665], [1.418, 7.042, 22.026], [9.702, 6.828, 18.33], [10.168, 5.927, 22.319], [4.92, 3.261, 23.417], [4.527, 3.317, 19.606], [1.677, 0.104, 18.43], [0.811, 4.627, 17.479], [3.613, 8.455, 19.492], [8.616, 2.565, 18.302], [1.989, 0.467, 14.033], [5.199, 0.364, 17.875], [4.688, 1.094, 15.901], [4.838, 2.035, 12.209], [1.007, 5.59, 14.556], [3.194, 0.828, 20.25], [1.143, 1.573, 19.45], [3.431, 6.809, 14.917], [6.607, 2.103, 16.23], [7.934, 9.021, 14.918], [3.053, 4.898, 16.568], [8.336, 4.19, 15.624], [4.931, 8.109, 16.436], [7.93, 6.504, 15.519]]}, "structure_after_r2SCAN": {"cell_angstrom": [10.5, 10.5, 29.0], "elements": "O O Si O O O O O O Si Si Si Si O O Si O Si O O O Si Si O O Si O O Si O O O O Si O Si Si O O Si O O O O O O O O Si O O O Si O O O O Si Si Si Si O Si Si O O O O O Si O O Hf O O Hf O Hf Hf O O O Hf Hf O O Hf O Hf O Hf O O O Hf O Hf O O O O O Hf O O O O O O O O O O O O O O O O Hf O O Hf Hf O O O Hf O O Hf Hf O O O Hf O O Hf Hf O Hf Hf Hf Hg O O O O Hg O Ta Hg O O Ta O O Hg O O Hg Hg", "tags": "1100100101001000111011101110101010011110011010010110010101100001001110102121212121212111222222121111122122221112111121111112112222112222122121221111111111111111111", "positions_angstrom": [[0.686, 3.834, 12.64], [4.318, 8.648, 9.716], [0.344, 5.976, 6.082], [9.718, 9.804, 5.27], [4.26, 4.541, 10.178], [4.152, 6.838, 7.768], [7.251, 0.693, 5.154], [9.219, 4.106, 10.864], [0.529, 8.757, 7.389], [6.944, 9.997, 11.234], [0.458, 9.596, 8.761], [3.5, 6.407, 6.341], [5.153, 5.233, 11.354], [6.832, 5.11, 6.632], [0.654, 3.058, 7.813], [5.507, 4.121, 6.5], [6.954, 10.271, 9.65], [9.402, 8.229, 10.985], [7.878, 5.546, 9.006], [6.113, 8.684, 7.774], [0.704, 2.446, 10.381], [4.319, 3.137, 9.308], [8.195, 5.317, 10.567], [4.323, 5.068, 5.884], [0.281, 8.339, 11.842], [1.625, 9.202, 11.472], [4.611, 4.672, 12.745], [5.189, 3.599, 8.008], [1.267, 2.086, 8.914], [5.562, 2.706, 5.628], [6.77, 4.978, 11.252], [8.28, 10.356, 7.358], [7.158, 0.859, 12.066], [6.818, 10.139, 8.041], [4.544, 0.043, 5.238], [1.162, 4.091, 14.158], [7.145, 3.406, 15.156], [5.555, 9.377, 11.814], [9.654, 8.958, 9.546], [5.759, 1.071, 5.791], [3.595, 9.379, 7.388], [5.017, 6.835, 11.399], [5.084, 2.045, 10.218], [9.48, 6.137, 7.011], [7.503, 2.785, 13.706], [8.721, 3.647, 7.362], [3.735, 7.748, 5.379], [1.65, 9.341, 9.849], [0.486, 8.895, 5.754], [9.526, 1.874, 12.29], [8.926, 6.688, 11.032], [1.92, 6.02, 6.559], [4.563, 8.34, 8.192], [8.606, 0.429, 14.332], [1.916, 9.595, 5.31], [2.864, 2.44, 8.917], [0.292, 7.362, 5.185], [4.454, 8.314, 11.267], [8.233, 1.439, 13.151], [8.717, 0.44, 5.886], [3.476, 9.358, 5.76], [0.119, 4.393, 5.603], [10.071, 3.192, 6.597], [10.275, 3.076, 11.532], [9.642, 1.796, 5.884], [0.574, 0.648, 8.385], [3.0, 8.47, 11.949], [1.545, 0.153, 12.171], [5.159, 9.892, 15.328], [8.234, 5.179, 7.499], [8.173, 9.033, 11.678], [5.866, 0.78, 7.388], [6.822, 6.055, 22.299], [2.445, 8.466, 16.816], [5.073, 7.168, 22.008], [9.874, 3.646, 17.018], [6.82, 4.682, 23.771], [5.256, 6.933, 19.547], [1.574, 3.391, 23.399], [6.88, 5.83, 20.161], [3.324, 4.682, 23.77], [5.223, 6.675, 17.654], [8.573, 8.641, 23.395], [1.9, 6.568, 16.256], [1.575, 9.896, 21.812], [6.333, 8.649, 19.813], [1.923, 8.821, 18.675], [10.194, 5.884, 20.155], [3.321, 6.055, 22.296], [3.322, 9.932, 23.771], [10.323, 0.808, 22.295], [10.322, 4.684, 23.772], [3.323, 2.241, 23.826], [6.823, 7.491, 23.824], [4.955, 10.201, 19.69], [1.574, 4.646, 21.815], [4.197, 5.011, 14.681], [8.143, 7.911, 18.382], [2.711, 3.574, 14.428], [10.702, 3.429, 19.813], [4.295, 2.63, 17.042], [8.571, 4.646, 21.816], [8.573, 3.391, 23.398], [10.397, 8.734, 19.312], [10.323, 2.243, 23.823], [3.322, 7.49, 23.821], [5.073, 1.92, 22.008], [10.323, 7.494, 23.823], [10.419, 7.248, 16.468], [8.843, 5.207, 18.01], [8.354, 10.601, 18.022], [8.571, 9.896, 21.811], [6.693, 3.22, 19.526], [10.36, 0.8, 20.205], [2.657, 3.326, 19.086], [2.848, 1.113, 15.773], [8.572, 7.17, 22.007], [3.459, 5.873, 20.162], [1.55, 6.787, 18.498], [7.119, 1.584, 18.256], [0.493, 3.124, 15.307], [6.825, 0.62, 20.124], [8.427, 4.313, 19.749], [6.822, 0.805, 22.298], [0.801, 2.185, 17.676], [4.946, 1.966, 14.211], [10.322, 9.934, 23.764], [1.574, 8.641, 23.395], [5.072, 9.893, 21.814], [1.574, 1.922, 22.008], [8.414, 9.474, 19.581], [1.574, 5.031, 19.614], [5.074, 4.644, 21.813], [6.823, 2.241, 23.824], [6.823, 9.932, 23.77], [5.073, 8.639, 23.397], [6.066, 4.599, 15.176], [8.572, 1.922, 22.007], [3.322, 0.805, 22.299], [2.409, 3.087, 16.663], [1.572, 7.171, 22.006], [9.839, 6.98, 18.35], [10.322, 6.056, 22.299], [5.074, 3.39, 23.397], [4.671, 3.47, 19.597], [1.841, 0.257, 18.362], [0.976, 4.731, 17.477], [3.767, 8.589, 19.454], [8.748, 2.729, 18.344], [2.128, 0.529, 14.01], [5.374, 0.437, 17.846], [4.84, 1.17, 15.878], [4.893, 2.08, 12.204], [1.08, 5.634, 14.586], [3.306, 0.941, 20.207], [1.323, 1.7, 19.52], [3.586, 6.845, 14.872], [6.769, 2.178, 16.209], [8.252, 8.953, 14.738], [3.197, 4.962, 16.529], [8.506, 4.204, 15.596], [5.081, 8.19, 16.363], [8.305, 6.431, 15.3]]}, "run_times": ["melt and quench of 2 cells with the learned potential PET-MAD, 64 runs (163 atoms): 2,090 to 4,747 s each on 4 vCPUs (AMD EPYC, Intel Xeon).", "r²SCAN relaxation, 121 runs (163 atoms): 178 to 1,068 s each on 16 vCPUs (AMD EPYC, Intel Xeon).", "HSE06 single point, 3 runs (163 atoms): 569 to 988 s each on 16 vCPUs (AMD EPYC, Intel Xeon)."]}